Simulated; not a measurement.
{"formula": "AcPdGa", "space_group": "P-6m2", "property": "optical response and colour of a metal", "method": {"name": "r²SCAN", "program": "dft", "known_error": "In our tests on 21 metals, its reflectance near 633 nm missed the measured one by 4 percentage points in the median, but by 19 to 28 in copper, TiN and AuAl₂, and in an earlier test by 38 in VN."}, "notes": ["The spectrum is that of independent particles, without local fields or spin–orbit coupling. The free electrons' damping isn't calculated, but taken as 0.1 eV. The transitions between bands are smeared by 0.1 eV, and their lifetimes, which would smooth peaks and dips, are left out.", "A reflectance is a flat surface's at normal incidence, and the colour is that of its mirror reflection in daylight. They and ε are means over polarisations. The film is free-standing and has that mean ε, and the sunlight is AM1.5G. The sphere is far smaller than the wavelength, and a value for a range is a mean over photon energy. The dip is the lowest clear local minimum from 390 to 750 nm, and its place is only rough.", "The lowest plasmon is taken as the first energy at which ε₁ rises through zero with an ε₂ under 2, or under 5 if that zero is sharp. The strongest peak of energy loss can lie far higher."], "values": {"unscreened_plasma_energy_of_free_electrons_eV": 4.85, "least_unscreened_plasma_energy_over_polarisations_eV": 4.5, "polarisation_of_plasmon_and_onset": "across c", "lowest_plasmon_eV": 2.89, "interband_onset_eV": null, "width_of_clear_window_above_plasmon_eV": 0.0, "reflectance_percent": {"450 nm": 41, "550 nm": 65, "633 nm": 70, "650 nm": 71}, "permittivity_at_633_nm": {"ε1": -12, "ε2": 11}, "dip_in_reflectance": {"wavelength_nm": 420, "reflectance_percent": 26}, "interband_ε2": {"0.5 eV": 42, "0.75 eV": 52, "1 eV": 43, "1.25 eV": 30, "1.5 eV": 22, "2 eV": 9.7, "3 eV": 6.3, "5 eV": 5.0}, "plasmonic_quality_−ε1/ε2_at_633_nm": 1.2, "colour_CIELAB": {"L*": 84, "a*": -4, "b*": 24, "C*": 24}, "sunlight_absorbed_by_an_opaque_piece_percent": 35, "daylight_through_a_10_nm_film_percent": 46, "width_of_hyperbolic_range_eV": 0.0, "absorption_of_a_small_sphere_in_water_um2_per_um3": {"400 to 700 nm": 31, "700 to 1350 nm": 4.6}, "mean_interband_ε2_from_800_to_2500_nm": 39}, "structure": {"cell": {"a": 4.512, "c": 4.254}, "sites": [["Ac", "1a", 0, 0, 0], ["Pd", "1d", "1/3", "2/3", 0.5], ["Ga", "1f", "2/3", "1/3", 0.5]], "relaxed_in": "r²SCAN", "starting_structure": "a calculated one from the Alexandria database"}, "ground_state": {"method": "r²SCAN", "program": "dft", "energy_above_hull_meV_per_atom": 0, "magnetic_order": "none"}, "notes_on_the_results": {"notes": ["The free electrons' plasma energy is 4.85 eV (5.0 across c and 4.5 along c). The plasmon is given for light polarised across c, where the crystal conducts best. With the transitions between bands, the lowest plasmon lies at 2.89 eV, where that polarisation's ε₁ rises through zero and ε₂, with the free electrons' part, is 3.0. With such a loss a zero counts only if its width is under a fifth of its energy, and this one's width is 0.37 eV. By axis, the lowest plasmons are: 2.89 eV across c and none under 8 eV (a zero at 2.48 eV is too damped) along c.", "Up to 8 eV, the mean ε₂ of the transitions between bands has local peaks of 53 at 0.8 eV, 10 at 3.8 eV and 5.2 at 7.2 eV. For light polarised across c, the ε₂ of the transitions between bands is already over 1 at 0.3 eV, the lowest energy that is looked at, so no onset is given. It is over 1 at the plasmon, so no clear window, in which it would stay under 1, opens there.", "At 633 nm, by axis, ε is −16 + 11i across c and −6.1 + 9.9i along c. Depending on the polarisation, it reflects 77% across c and 58% along c, a contrast of 18 points by the unrounded values.", "Between 0.5 and 5 eV, a small sphere of it in water absorbs with its most prominent peak at 2.70 eV, where its cross-section for each volume is 68 μm² per μm³ and ε is −3.1 + 3.1i for the polarisation that absorbs most. By 5 eV that cross-section has risen further, to 92. The sphere's plasmon needs ε₁ near −3.5 and a small ε₂.", "From 5.37 eV to 6.24 eV, ε₁ is negative for one polarisation and positive for another, and that is the widest of several such stretches. But to count as hyperbolic it has to be larger in size than ε₂ in both, and no such range is 0.05 eV wide. Within that stretch it comes nearest at 5.88 eV, where ε is −0.63 + 2.7i across c and 0.70 + 3.0i along c."]}, "run_times": {"this_property": ["r²SCAN single point with independent-particle optics (3 atoms, 10×10×10 k-mesh, 39 empty bands, k·p interpolation between the k-points): 11 min on 4 vCPUs (Intel Xeon)."]}}